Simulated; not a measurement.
{"formula": "K4CuSi2O7", "space_group": "P-1", "property": "Bader charges", "method": {"name": "r²SCAN+U (U = 3 eV on Cu), with Bader's analysis of the density", "program": "our DFT code", "known_error": "In our tests on over 100 crystals, our DFT code's and VASP's mean charges of an element differed by 0.01 e in the median, and by about 0.3 e at most, in perchlorates, where our DFT code's match a calculation with all the electrons."}, "notes": ["Sites are numbered by element in the order of the structure's list, and are given only where an element's atoms differ by 0.05 e or more.", "A Bader charge is not an oxidation state: in a salt it's usually smaller, and in an alloy it also counts how the atoms share the space.", "Our own script averages the atoms' charges, and gives any maximum of the density on a bond between two like atoms of a non-metal or metalloid to those atoms.", "The remaining notes are on the crystal's structure and ground state.", "In our tests on ten oxides and oxychlorides of divalent Cu, the gap in r²SCAN with a U missed measured ones by 0.4 eV on average, and was from 1.0 too narrow to 0.4 too wide.", "r²SCAN+U can choose the wrong magnetic order, or give one to a crystal that really has none."], "values": {"mean_charges_e": {"K": 0.86, "Cu": 1.07, "Si": 3.29, "O": -1.58}, "charges_of_unlike_sites_e": {"O1": -1.72, "O2": -1.52, "O3": -1.64, "O4": -1.52}, "mean_basin_volumes_Å3": {"K": 20.0, "Cu": 14.6, "Si": 2.8, "O": 18.0}}, "structure": {"cell": {"a": 6.057, "b": 6.778, "c": 6.861, "alpha": 113.73, "beta": 99.8, "gamma": 106.52}, "sites": [["K", "2i", 0.1867, 0.4304, 0.7844], ["K", "2i", 0.4289, 0.9528, 0.7194], ["Cu", "1a", 0, 0, 0], ["Si", "2i", 0.2787, 0.4264, 0.2745], ["O", "1h", 0.5, 0.5, 0.5], ["O", "2i", 0.0189, 0.2641, 0.2745], ["O", "2i", 0.2858, 0.658, 0.2624], ["O", "2i", 0.3176, 0.2328, 0.0571]], "relaxed_in": "r²SCAN+U (U = 3 eV on Cu)", "starting_structure": "a calculated one from the Open Quantum Materials Database"}, "ground_state": {"method": "r²SCAN+U", "program": "our DFT code", "energy_above_hull_meV_per_atom": 10, "magnetic_order": "antiferromagnetic"}, "notes_on_the_results": {"notes": ["The basins leave out 3% of the cell, where the density is under 0.001 electrons per bohr³."]}, "run_times": {"this_property": ["Our DFT code, r²SCAN+U single point with Bader charges (28 atoms, 90 k-points, spin-polarised): 83 s on 16 vCPUs (Intel Xeon)."]}}